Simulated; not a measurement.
{"title": "HF breaking the last Si–Ge back bond of (*Ge)Si(OH)₃, with H₂O as the proton's relay, on Ge(111), with one H on each top Ge atom", "sort": "cleavage of the last back bond", "process": "chemical etching, by neutral molecules or atoms in a vacuum, with no ions, light or solvent", "equation": "(*Ge)Si(OH)₃ + HF(g) + H₂O(g) → *GeH + H₂O(g) + SiF(OH)₃(g)", "notation": "A star marks an atom that is bound to the rest of the solid, a dot a dangling bond, and (g) one molecule or atom in the gas.", "surface": "Ge(111), with one H on each top Ge atom. In place of one H, a further Si atom with OH, OH and OH was bound to the surface.", "molecules": ["HF, hydrogen fluoride", "H₂O, water"], "series": [{"series": "A molecule breaks one of a surface atom's bonds (the etchant: HF; the surface: Ge(111), with one H on each top Ge atom; the site: 1; the bond: to *Ge (a back bond); the atom's end groups: (OH)₃; the atom's bonds to the solid: 1; the added atom: Si)", "what_changes": "the proton's relay", "here": "H₂O"}, {"series": "A molecule breaks one of a surface atom's bonds (the etchant: HF; the proton's relay: H₂O; the surface: Ge(111), with one H on each top Ge atom; the site: 1; the bond: to *Ge (a back bond); the atom's bonds to the solid: 1; the added atom: Si)", "what_changes": "the atom's end groups", "here": "(OH)₃"}], "method": {"slab": "The slab was cut from the bulk crystal, with 3 bilayers and an H-capped back. The lowest bilayer and its H are held. For this record DFT relaxed all but the 27 held atoms of the slab's 78 (Ge₅₄SiH₂₀O₃), in a periodic cell of 12.00 by 12.00 Å at 120° (1.25 nm²) that is 27.5 Å high. The cell's sides and the held atoms' places were set beforehand, with our DFT code, another plane-wave PAW code.", "dft": "Plane-wave PAW DFT in VASP 6.6.1, with a cutoff of 500 eV, a 2×2 mesh of k-points shifted from Γ by 0.5 and 0.5 of a step, Gaussian smearing of 0.01 eV and a dipole correction. Each gas is one molecule in a box, at the same cutoff. The PAW datasets are VASP's F_GW_new, Ge_GW, Ge_d, H_GW, O_GW_new and Si, whose projectors are applied in real space on slabs. Of an element's two, the one with the d shell as valence is for its atoms in the bonds that the search named, those that leave, those bound to N, O or F before the step, and a gas's. Structures were converged on r²SCAN+rVV10's own forces, to 0.045 eV/Å unless a doubt says otherwise, by our optimiser, in which a learned potential only chooses the next point. Each energy is then a single point from a fresh start, with its total moment held at a whole number. Where a closed shell on a slab had orbitals that polarise easily, or a narrow gap, a start with opposed moments was tried too, and a triplet if that won, if the gap was narrow or, in r²SCAN+rVV10, if one atom had filled and empty levels close together. A molecule with a small gap was tried at other total moments. Other methods began from r²SCAN+rVV10's moments, and on a slab kept an open shell's total. The lowest state is given, and that search can miss a lower one. The values in HSE06-D3(BJ), rev-vdW-DF2 and RPBE are such single points on r²SCAN+rVV10's structures, and not those methods' own minima or saddles. RPBE has no dispersion term, so can put a state that dispersion binds, as it does a large adsorbed molecule, far too high. Short launches in RPBE start each run, seed its spins, and print the charges of r²SCAN+rVV10's orbitals, which they then hold still. Their energies and forces, of which VASP can warn, aren't used. HSE06's exact exchange is on VASP's coarser grid (PRECFOCK = Fast), which by an estimate puts about 1% of such cases off by 0.02 to 0.05 eV, or over 10% of a small value.", "search": "Paths were searched with the potential PET-MAD (PET-MAD-S 1.6, learned from r²SCAN without spin), with D3(BJ) added. From 1 choice of reacting atoms it relaxed 162 poses with the bonds half made, tried to climb from 20 of them to saddles, and drove the bonds from 16 other starts, and found 6 paths, repeats included. 3 of the lowest paths were then tried in DFT. The record gives one that runs downhill from the gas if there is one, and otherwise the lowest, preferring those without side reactions. Each saddle has a negative curvature in DFT, and was followed down on both sides. A lower path, or another reaction altogether, may exist. Any barrier between the gas and the path's start wasn't searched for in DFT. Beside those counts, a second search from 31 new starts, with another learned potential, offered DFT two further paths. The lowest product was also sought by a second search, from new starts. Adsorbed forms were then sought again, by 234 relaxations on PET-MAD, this time also keeping those in which a proton passes to a base. DFT relaxed none of the new forms.", "clusters": "A value “on a cluster” is the slab's in HSE06-D3(BJ), plus the named method's less HSE06-D3(BJ)'s on H15FGe4O4Si, which is cut from each structure around the reacting atoms, with H on its 9 cut bonds. A gas is its own cluster. Those runs are PySCF's, all-electron and scalar-relativistic (X2C), with density fitting and no counterpoise correction. The functionals are in x2c-TZVPPall with added diffuse functions, and the VV10 and rVV10 terms are evaluated on densities that were converged without them. Whatever the cluster leaves out, such as most of a molecule's binding by dispersion, stays the hybrid's. As a test of the cut, the change from r²SCAN+rVV10 to HSE06-D3(BJ) in the barrier differs by 0.00 eV between cluster and slab, or 0% of that value. In six steps of deposition, ωB97M-V's values on a cluster lay a mean 0.07 eV (6%) from its values on the whole slab in our DFT code, mostly binding more, and 0.19 eV (25%) for one adsorption.", "zero_point_terms": "They are harmonic, from the vibrations of 16 atoms at and around the reacting bonds, with all the others held. DFT's are from central differences of 0.03 Å, which soften the turning of an X–H, so that a free H₂'s or HF's reads up to about 200i cm⁻¹. "}, "known_errors": ["Where 17 saddles from the same search were set against experiments, mostly for small molecules on silicon and metals, r²SCAN+rVV10's energy from the gas was off by 0.38 eV on average (70% of their mean size), and too low in 16. Against seven measured activation energies of eliminations from silanes, halodisilanes and germanes in the gas, r²SCAN+rVV10 with zero-point terms was off by 0.18 eV on average (8%), and missed our mark on the changes between like reactions (0.28 eV off, or about 100% of their mean size). On those molecules ωB97M-V (7%) and CCSD(T) (5%) met our marks. The highest step of one atom's removal didn't predict the measured activation energies of eight whole etches of Si and SiO₂, and missed our mark. Three of those, all by halogens or their atoms, had a stage for which no path to a stable product was found, and the other five were off by 0.8 eV on average (about 80%). These checks, and any counts of repeated searches, are from calculations in our DFT code, another code. The quickest 26 of 28 steps that were searched afresh in both codes had the same sort of outcome, though in one a search found only a part of the path. Their r²SCAN+rVV10 barriers and other energies differed by a mean 0.018 eV (under 2%), and by at most 0.05 eV but for two reaction energies (0.13 and 0.28 eV), whose searches probably found different products. The other 2 weren't compared.", "In a random 44 steps with a whole barrier, a harder search from another seed moved that by a mean 0.04 eV (3%), and lowered no highest saddle by over 0.05 eV, but in two it found only a barrier 0.3 or 0.5 eV (5 or 48%) higher. Of eight with a partial or stray path, it lowered one by 1.05 eV (75% of those barriers' mean). Of 11 with no barrier, it gave a saddle in one. ", "Energies are electronic ones, extrapolated to no smearing, with no zero-point, thermal or entropy terms and no spin–orbit coupling. They hold for this slab and coverage, and the slab's size wasn't varied for this case.", "A lower adsorbed form may still lie nearby. "], "reacting_bonds": {"mechanism_searched": "The reacting Si atom gains F, and the Ge atom from which it parts gains H. The proton goes by way of H₂O, which takes it and gives up one of its own.", "site_and_mechanism": "by a relay", "bonds_to_form": ["Si72–F79", "O81–H80", "Ge46–H82"], "bonds_to_break": ["F79–H80", "O81–H82", "Si72–Ge46"]}, "outcome": "Two saddles were found on the path.", "values": [{"quantity": "barrier", "definition": "The energy of saddle 1 less that of the path's start. It's the path's largest rise from a minimum to a later saddle.", "eV": {"r²SCAN+rVV10": 1.07, "HSE06-D3(BJ)": 1.23, "rev-vdW-DF2": 1.01, "RPBE": 1.29, "ωB97M-V on a cluster": 1.11}, "agreement": "The slab's 3 methods with dispersion span 0.22 eV, or 21% of r²SCAN+rVV10's value.", "zero_point_term_to_add_eV": {"r²SCAN+rVV10": 0.01}}, {"quantity": "saddle's energy from the gas", "definition": "The energy of saddle 1 less that of the reactants apart. It's negative where the saddle lies below the gas's level.", "eV": {"r²SCAN+rVV10": -0.06, "HSE06-D3(BJ)": 0.2, "rev-vdW-DF2": -0.04, "RPBE": 0.73, "ωB97M-V on a cluster": 0.16}, "agreement": "The slab's 3 methods with dispersion disagree on the sign, and span 0.26 eV. RPBE, without dispersion, has the opposite sign to r²SCAN+rVV10. ωB97M-V on a cluster has the opposite sign to r²SCAN+rVV10.", "zero_point_term_to_add_eV": {"r²SCAN+rVV10": 0.21}}, {"quantity": "reverse barrier", "definition": "The energy of saddle 1 less that of the path's end. It's the largest such rise on the way back from the path's end.", "eV": {"r²SCAN+rVV10": 1.78, "HSE06-D3(BJ)": 1.79, "rev-vdW-DF2": 1.55, "RPBE": 2.08, "ωB97M-V on a cluster": 1.93}, "agreement": "The slab's 3 methods with dispersion span 0.24 eV, or 13% of r²SCAN+rVV10's value.", "zero_point_term_to_add_eV": {"r²SCAN+rVV10": 0.1}}, {"quantity": "adsorption energy", "definition": "The energy of the path's start less that of the reactants apart. It's negative where the gas binds, before it reacts. Only places near the reacting sites were searched.", "eV": {"r²SCAN+rVV10": -1.13, "HSE06-D3(BJ)": -1.03, "rev-vdW-DF2": -1.05, "RPBE": -0.56, "ωB97M-V on a cluster": -0.95}, "agreement": "The slab's 3 methods with dispersion agree on the sign, and span 0.10 eV, or 9% of r²SCAN+rVV10's value. RPBE, without dispersion, has the same sign as r²SCAN+rVV10.", "zero_point_term_to_add_eV": {"r²SCAN+rVV10": 0.19}}, {"quantity": "reaction energy", "definition": "The energy of the products apart less that of the reactants apart. It's negative where the step releases energy. The surface after was relaxed from this path's end, and may not be in its lowest form.", "eV": {"r²SCAN+rVV10": -1.15, "HSE06-D3(BJ)": -0.9, "rev-vdW-DF2": -0.96, "RPBE": -1.33, "ωB97M-V on a cluster": -1.09}, "agreement": "The slab's 3 methods with dispersion agree on the sign, and span 0.25 eV, or 22% of r²SCAN+rVV10's value. RPBE, without dispersion, has the same sign as r²SCAN+rVV10.", "zero_point_term_to_add_eV": {"r²SCAN+rVV10": -0.01}}, {"quantity": "reaction energy before anything leaves", "definition": "The energy of the path's end less that of the reactants apart.", "eV": {"r²SCAN+rVV10": -1.84, "HSE06-D3(BJ)": -1.59, "rev-vdW-DF2": -1.59, "RPBE": -1.34, "ωB97M-V on a cluster": -1.76}, "agreement": "The slab's 3 methods with dispersion agree on the sign, and span 0.25 eV, or 14% of r²SCAN+rVV10's value. RPBE, without dispersion, has the same sign as r²SCAN+rVV10.", "zero_point_term_to_add_eV": {"r²SCAN+rVV10": 0.11}}, {"quantity": "desorption energy of what leaves", "definition": "The energy of the products apart less that of the path's end. It includes the surface's relaxation afterwards, and no barrier to it was searched for.", "eV": {"r²SCAN+rVV10": 0.69, "HSE06-D3(BJ)": 0.69, "rev-vdW-DF2": 0.62, "RPBE": 0.01, "ωB97M-V on a cluster": 0.68}, "agreement": "The slab's 3 methods with dispersion agree on the sign, and span 0.07 eV, or 10% of r²SCAN+rVV10's value.", "zero_point_term_to_add_eV": {"r²SCAN+rVV10": -0.12}}], "rate_constants": {"about": "log₁₀ of rates in s⁻¹ over one saddle at one site, by harmonic transition-state theory. Each takes its method's energies, and r²SCAN+rVV10's quantum vibrations of the atoms that the zero-point terms cover, with those under 50 cm⁻¹ raised to that. The spread is that of the methods with dispersion. It isn't the whole error, since tunnelling, other paths, anharmonic motion and the other atoms' entropy are left out. None is given where a barrier is too low for the theory, or from a molecule that the method binds by under 3kT. They haven't been checked against measurements, and aren't rates of growth or etching.", "tables": [{"of": "From the path's start over saddle 1. The molecule can desorb instead, so this doesn't rank gases by how readily they react.", "rates": [{"celsius": 25, "log10_per_second": {"r²SCAN+rVV10": -7.1, "HSE06-D3(BJ)": -9.8, "rev-vdW-DF2": -6.1, "RPBE": -10.8, "ωB97M-V on a cluster": -7.7}, "spread_in_decades": 3.7}, {"celsius": 250, "log10_per_second": {"r²SCAN+rVV10": 0.5, "HSE06-D3(BJ)": -1.0, "rev-vdW-DF2": 1.1, "RPBE": -1.6, "ωB97M-V on a cluster": 0.2}, "spread_in_decades": 2.1}, {"celsius": 600, "log10_per_second": {"r²SCAN+rVV10": 4.5, "HSE06-D3(BJ)": 3.6, "rev-vdW-DF2": 4.9, "RPBE": 3.2, "ωB97M-V on a cluster": 4.3}, "spread_in_decades": 1.3}]}, {"of": "Backwards from the path's end over saddle 1. The molecule can desorb instead, so this doesn't rank gases by how readily they react.", "rates": [{"celsius": 25, "log10_per_second": {"r²SCAN+rVV10": -21.3, "HSE06-D3(BJ)": -21.5, "rev-vdW-DF2": -17.4, "RPBE": null, "ωB97M-V on a cluster": -23.8}, "spread_in_decades": 6.4}, {"celsius": 250, "log10_per_second": {"r²SCAN+rVV10": -8.2, "HSE06-D3(BJ)": -8.3, "rev-vdW-DF2": -5.9, "RPBE": null, "ωB97M-V on a cluster": -9.6}, "spread_in_decades": 3.7}, {"celsius": 600, "log10_per_second": {"r²SCAN+rVV10": -1.3, "HSE06-D3(BJ)": -1.4, "rev-vdW-DF2": 0.1, "RPBE": null, "ωB97M-V on a cluster": -2.1}, "spread_in_decades": 2.2}]}]}, "notes": ["Where two minima follow each other on the path, the saddle between them wasn't located. They can differ in conformation or in bonding.", "A separate search over sites and conformers found no product of this equation alone that lies more than 0.05 eV below this path's."], "states": {"about": "All of these are r²SCAN+rVV10's, unless a key names another method. An atom's number is its place in the cell, and a bonded neighbour is any atom within about 1.3 times the sum of the covalent radii, which at a saddle can be a mere contact. Energies count from the surface before the step, with any arriving gas far away. An imaginary wavenumber is from DFT's curvature along a direction that the optimiser's model gave, so its size is roughly a lower limit. Stiff vibrations are the harmonic ones above 1300 cm⁻¹, of the atoms around the reacting bonds alone. A slab's gap and edges are those of the whole thin slab at its k-points, surface states and underside included, so they aren't the material's own. Those points omit Γ, so they can overstate even the slab's gap, and serve only to compare states. Where a molecule has no bound empty level, its LUMO is a state of its box. The dipole is the whole cell's, and is positive where its positive end is on top. Bader's charges are left out where their basins were doubtful, and on a slab with covalent bonds between like atoms, where their signs can mislead. Hirshfeld's are on another scale, and are usually several times smaller. ", "in_order": [{"state": "the surface before the step", "is": "a minimum", "lengths_Å": {"Si72–Ge46": 2.37}, "stiff_vibrations_per_cm": [3754, 3813, 3823], "bonded_neighbours_Å": {"Ge46": "Si72 2.37, Ge40 2.44, Ge39 2.44, Ge37 2.44", "Si72": "O73 1.63, O75 1.63, O77 1.64, Ge46 2.37"}, "hirshfeld_charges_e": {"Ge46": -0.01, "Si72": 0.43}, "gap_eV": {"r²SCAN+rVV10": 1.49, "HSE06-D3(BJ)": 1.82}, "band_edges_from_the_vacuum_eV": {"r²SCAN+rVV10": {"highest_filled": -4.57, "lowest_empty": -3.09}, "HSE06-D3(BJ)": {"highest_filled": -4.78, "lowest_empty": -2.96}}, "dipole_e_Å": 0.08}, {"state": "the first arriving gas", "is": "a molecule of HF", "lengths_Å": {"F79–H80": 0.92}, "stiff_vibrations_per_cm": [4055], "bonded_neighbours_Å": {"F79": "H80 0.92", "H80": "F79 0.92"}, "hirshfeld_charges_e": {"F79": -0.22, "H80": 0.22}, "homo_lumo_gap_eV": {"r²SCAN+rVV10": 9.72, "HSE06-D3(BJ)": 10.73}}, {"state": "the second arriving gas", "is": "a molecule of H₂O", "lengths_Å": {"O81–H82": 0.96}, "stiff_vibrations_per_cm": [1629, 3778, 3882], "bonded_neighbours_Å": {"O81": "H82 0.96, H83 0.96", "H82": "O81 0.96"}, "hirshfeld_charges_e": {"O81": -0.31, "H82": 0.15}, "homo_lumo_gap_eV": {"r²SCAN+rVV10": 7.19, "HSE06-D3(BJ)": 7.95}}, {"state": "the path's start", "is": "a minimum", "energy_eV": -1.13, "lengths_Å": {"Si72–F79": 3.69, "O81–H80": 1.48, "Ge46–H82": 4.55, "F79–H80": 0.99, "O81–H82": 0.98, "Si72–Ge46": 2.39}, "stiff_vibrations_per_cm": [1649, 2753, 3410, 3477, 3760, 3802, 3813], "bonded_neighbours_Å": {"Ge46": "Si72 2.39, Ge40 2.44, Ge37 2.44, Ge39 2.44", "Si72": "O77 1.61, O75 1.63, O73 1.66, Ge46 2.39", "F79": "H80 0.99", "H80": "F79 0.99", "O81": "H83 0.96, H82 0.98", "H82": "O81 0.98"}, "hirshfeld_charges_e": {"Ge46": -0.02, "Si72": 0.43, "F79": -0.2, "H80": 0.12, "O81": -0.21, "H82": 0.13}, "gap_eV": {"r²SCAN+rVV10": 1.48, "HSE06-D3(BJ)": 1.81}, "dipole_e_Å": -0.3}, {"state": "saddle 1", "is": "a saddle", "energy_eV": -0.06, "lengths_Å": {"Si72–F79": 1.72, "O81–H80": 1.03, "Ge46–H82": 3.85, "F79–H80": 1.42, "O81–H82": 1.0, "Si72–Ge46": 2.65}, "angles_deg": {"H80–F79–Si72": 110, "Ge46–Si72–F79": 84, "F79–H80–O81": 168, "H82–O81–H80": 109, "O81–H82–Ge46": 93, "Si72–Ge46–H82": 65}, "stiff_vibrations_per_cm": [1591, 1666, 2592, 2934, 3070, 3709, 3744, 3850], "bonded_neighbours_Å": {"Ge46": "Ge37 2.46, Ge39 2.46, Ge40 2.47, Si72 2.65", "Si72": "O73 1.65, O75 1.66, O77 1.66, F79 1.72, Ge46 2.65", "F79": "Si72 1.72", "H80": "O81 1.03", "O81": "H82 1.00, H83 1.01, H80 1.03", "H82": "O81 1.00"}, "hirshfeld_charges_e": {"Ge46": -0.03, "Si72": 0.46, "F79": -0.16, "H80": 0.14, "O81": -0.09, "H82": 0.15}, "gap_eV": {"r²SCAN+rVV10": 1.46, "HSE06-D3(BJ)": 1.8}, "dipole_e_Å": 0.14}, {"state": "intermediate 1", "is": "a minimum", "energy_eV": -0.58, "lengths_Å": {"Si72–F79": 1.64, "O81–H80": 1.0, "Ge46–H82": 3.74, "F79–H80": 1.55, "O81–H82": 1.02, "Si72–Ge46": 3.79}}, {"state": "intermediate 2", "is": "a minimum", "energy_eV": -0.65, "lengths_Å": {"Si72–F79": 1.63, "O81–H80": 1.0, "Ge46–H82": 3.83, "F79–H80": 1.57, "O81–H82": 1.02, "Si72–Ge46": 3.95}}, {"state": "saddle 2", "is": "a saddle", "energy_eV": -0.52, "lengths_Å": {"Si72–F79": 1.63, "O81–H80": 1.0, "Ge46–H82": 2.73, "F79–H80": 1.64, "O81–H82": 1.0, "Si72–Ge46": 3.95}, "angles_deg": {"H80–F79–Si72": 115, "Ge46–Si72–F79": 87, "F79–H80–O81": 154, "H82–O81–H80": 104, "O81–H82–Ge46": 133, "Si72–Ge46–H82": 52}, "imaginary_wavenumber_per_cm": 203, "stiff_vibrations_per_cm": [1575, 1653, 2538, 3232, 3283, 3549, 3633, 3864], "bonded_neighbours_Å": {"Ge46": "Ge37 2.47, Ge40 2.48, Ge39 2.48", "Si72": "O75 1.60, O77 1.61, O73 1.63, F79 1.63", "F79": "Si72 1.63", "H80": "O81 1.00", "O81": "H80 1.00, H82 1.00, H83 1.03", "H82": "O81 1.00"}, "hirshfeld_charges_e": {"Ge46": -0.11, "Si72": 0.58, "F79": -0.16, "H80": 0.17, "O81": -0.07, "H82": 0.15}, "gap_eV": {"r²SCAN+rVV10": 1.44, "HSE06-D3(BJ)": 1.77}, "dipole_e_Å": 0.48}, {"state": "the path's end", "is": "a minimum", "energy_eV": -1.84, "lengths_Å": {"Si72–F79": 1.59, "O81–H80": 0.97, "Ge46–H82": 1.54, "F79–H80": 3.26, "O81–H82": 2.75, "Si72–Ge46": 5.41}, "stiff_vibrations_per_cm": [1623, 2080, 3606, 3663, 3800, 3831, 3857], "bonded_neighbours_Å": {"Ge46": "H82 1.54, Ge40 2.43, Ge39 2.44, Ge37 2.44", "Si72": "F79 1.59, O75 1.61, O77 1.62, O73 1.64", "F79": "Si72 1.59", "H80": "O81 0.97", "O81": "H83 0.96, H80 0.97", "H82": "Ge46 1.54"}, "hirshfeld_charges_e": {"Ge46": 0.06, "Si72": 0.56, "F79": -0.21, "H80": 0.13, "O81": -0.25, "H82": -0.06}, "gap_eV": {"r²SCAN+rVV10": 1.48, "HSE06-D3(BJ)": 1.82}, "dipole_e_Å": -0.07}, {"state": "the surface after the step", "is": "a minimum", "lengths_Å": {"Ge46–H82": 1.54}, "stiff_vibrations_per_cm": [2037], "bonded_neighbours_Å": {"Ge46": "H82 1.54, Ge40 2.44, Ge39 2.44, Ge37 2.44", "H82": "Ge46 1.54"}, "hirshfeld_charges_e": {"Ge46": 0.05, "H82": -0.06}, "gap_eV": {"r²SCAN+rVV10": 1.49, "HSE06-D3(BJ)": 1.82}, "band_edges_from_the_vacuum_eV": {"r²SCAN+rVV10": {"highest_filled": -4.69, "lowest_empty": -3.2}, "HSE06-D3(BJ)": {"highest_filled": -4.87, "lowest_empty": -3.05}}, "dipole_e_Å": 0.0}, {"state": "the first leaving gas", "is": "a molecule of H₂O", "lengths_Å": {"O81–H80": 0.96}, "stiff_vibrations_per_cm": [1629, 3776, 3881], "bonded_neighbours_Å": {"H80": "O81 0.96", "O81": "H80 0.96, H83 0.96"}, "hirshfeld_charges_e": {"H80": 0.15, "O81": -0.31}, "homo_lumo_gap_eV": {"r²SCAN+rVV10": 7.2, "HSE06-D3(BJ)": 7.96}}, {"state": "the second leaving gas", "is": "a molecule of SiH₃O₃F", "lengths_Å": {"Si72–F79": 1.59}, "stiff_vibrations_per_cm": [3861, 3862, 3871], "bonded_neighbours_Å": {"Si72": "F79 1.59, O73 1.62, O77 1.62, O75 1.62", "F79": "Si72 1.59"}, "hirshfeld_charges_e": {"Si72": 0.58, "F79": -0.22}, "homo_lumo_gap_eV": {"r²SCAN+rVV10": 7.75, "HSE06-D3(BJ)": 8.51}}]}, "structures": {"about": "Positions in Å of the reacting groups and the atoms that hold them, with the vacuum along +z. The minima and saddles are r²SCAN+rVV10's. The slab is periodic in its plane, so two bonded atoms may be printed a cell apart.", "the path's start": "Ge37 2.01 8.07 14.07; Ge39 4.00 4.63 14.07; Ge40 5.99 8.07 14.05; Ge46 4.00 6.93 14.90; Si72 4.08 7.00 17.29; O73 4.68 5.56 17.87; H74 5.61 5.38 17.71; O75 5.14 8.14 17.79; H76 5.19 8.99 17.34; O77 2.63 7.23 17.93; H78 1.96 6.52 17.98; F79 1.04 5.10 18.18; H80 1.74 4.50 18.53; O81 2.95 3.76 18.96; H82 3.69 4.32 18.62; H83 3.04 2.91 18.51", "saddle 1": "Ge37 2.07 8.05 14.10; Ge39 4.00 4.71 14.07; Ge40 5.91 8.05 14.10; Ge46 3.99 6.93 15.16; Si72 4.19 7.26 17.78; O73 5.55 6.33 17.90; H74 6.28 6.54 17.31; O75 4.34 8.81 17.20; H76 4.26 9.46 17.92; O77 3.84 7.76 19.33; H78 3.57 7.08 19.95; F79 3.02 6.00 17.86; H80 3.66 4.73 17.76; O81 3.93 3.74 17.62; H82 4.80 3.72 17.12; H83 3.22 3.40 17.00", "saddle 2": "Ge37 2.09 8.03 14.09; Ge39 4.02 4.74 14.05; Ge40 5.89 8.03 14.09; Ge46 3.99 6.92 15.23; Si72 5.10 7.20 19.01; O73 5.97 6.13 18.15; H74 6.65 6.44 17.53; O75 4.61 8.53 18.26; H76 4.27 8.37 17.36; O77 5.77 7.67 20.40; H78 6.28 7.03 20.89; F79 3.81 6.26 19.36; H80 3.53 5.03 18.32; O81 3.79 4.38 17.61; H82 4.40 4.90 17.01; H83 2.99 4.07 17.04", "the path's end": "Ge37 2.00 8.08 14.05; Ge39 4.00 4.62 14.09; Ge40 6.00 8.08 14.08; Ge46 4.00 6.94 14.86; Si72 7.36 6.47 19.07; O73 7.48 4.96 18.45; H74 7.84 4.89 17.56; O75 6.17 7.33 18.40; H76 5.37 6.80 18.26; O77 8.71 7.36 18.91; H78 9.49 7.07 19.38; F79 7.08 6.18 20.60; H80 5.42 4.55 18.32; O81 4.58 5.01 18.22; H82 3.96 6.97 16.39; H83 3.99 4.63 18.88"}, "run_times": ["relaxations with the learned potential PET-MAD and D3(BJ) (78 atoms): 121 s on 8 vCPUs (AMD EPYC).", "search for the step's paths with the learned potential PET-MAD and D3(BJ) (83 atoms): 5,269 s on 16 vCPUs (AMD EPYC).", "starts for a second search with the learned potential PET-MAD and D3(BJ) (83 atoms): 482 s on 8 vCPUs (AMD EPYC).", "searches for saddles and their ends with a learned potential, and not DFT (83 atoms): 294 s on one shared H100.", "single points on a second search's paths with the learned potential PET-MAD and D3(BJ) (83 atoms): 164 s on 4 vCPUs (Intel Xeon).", "search for the lowest product with the learned potential PET-MAD and D3(BJ), 2 runs (80 to 83 atoms): 101 to 105 s each on 16 vCPUs (AMD EPYC, Intel Xeon).", "first guesses at the step's saddles with the learned potential PET-MAD and D3(BJ) (80 atoms): 332 s on 16 vCPUs (AMD EPYC).", "relaxations with a learned potential, and not DFT (72 atoms): 8 s on one shared H100.", "checks of the proposed structures with the learned potential PET-MAD and D3(BJ) (80 atoms): 58 s on 8 vCPUs (Intel Xeon).", "search for adsorbed complexes with the learned potential PET-MAD and D3(BJ), 2 runs (83 atoms): 569 to 839 s each on 16 vCPUs (AMD EPYC).", "single points of a molecule or a capped cluster in HSE06-D3(BJ), ωB97M-V, r²SCAN+rVV10, in a triple-zeta basis, in PySCF, 5 runs (20 to 25 atoms): 153 to 258 s each on 16 vCPUs (AMD EPYC).", "single points of a molecule or a capped cluster in HSE06-D3(BJ), ωB97M-V, r²SCAN+rVV10, in a triple-zeta basis, in PySCF, 5 runs (2 to 14 atoms): 8 to 92 s each on 8 vCPUs (AMD EPYC)."]}